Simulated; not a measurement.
{"formula": "Na2In(CO3)(PO4)", "space_group": "P2_1/m", "property": "band gap", "method": {"name": "HSE06, without phonons or spin–orbit coupling, but for the values that name the coupling", "program": "dft", "known_error": "In our tests on crystals other than halides to which it gave 4 to 6 eV, HSE06 missed 14 measured band gaps by 0.4 eV on average, nearly always too narrow, and 28 edges of absorption by as much, either way."}, "structure": {"cell": {"a": 5.211, "b": 6.726, "c": 9.098, "beta": 89.16}, "sites": [["Na", "4f", 0.2337, 0.0028, 0.2149], ["In", "2e", 0.2177, 0.25, 0.6345], ["C", "2e", 0.2752, 0.25, 0.921], ["P", "2e", 0.7172, 0.25, 0.4218], ["O", "2e", 0.048, 0.25, 0.8642], ["O", "2e", 0.3154, 0.25, 0.0558], ["O", "2e", 0.4178, 0.25, 0.4296], ["O", "2e", 0.4659, 0.25, 0.8237], ["O", "2e", 0.8159, 0.25, 0.5815], ["O", "4f", 0.1855, 0.5658, 0.6606]], "relaxed_in": "r²SCAN", "starting_structure": "a calculated one from the Materials Project"}, "values": {"band_gap_eV": 4.91, "gap_type": "direct", "valence_top_at": "Γ", "conduction_bottom_at": "Γ", "least_direct_gap_eV": 4.91, "band_gap_with_spin_orbit_eV": 4.92}, "ground_state": {"method": "r²SCAN", "program": "dft", "energy_above_hull_meV_per_atom": 20, "band_gap_eV": 3.69, "magnetic_order": "none"}, "notes_on_the_results": {"notes": ["The gap with spin–orbit coupling is HSE06's, plus the 0.01 eV that the coupling adds to the gap in r²SCAN on this structure."]}, "run_times": {"this_property": ["HSE06 single point with band energies (24 atoms, 16 k-points, bands at 4 k-points): 21 s on 16 vCPUs (Intel Xeon).", "r²SCAN+SOC single point with band energies (24 atoms, 36 k-points, with a search for the band edges over many further k-points): 27 s on 16 vCPUs (Intel Xeon).", "Together these used 13 vCPU-minutes.", "Of these, the runs added for a study of the band edges with spin–orbit coupling (methods run: r²SCAN+SOC) used 7.2 vCPU-minutes.", "A calculation may also rest on runs that weren't added for it."]}}